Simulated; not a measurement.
{"formula": "C15H11ClN2O3", "space_group": "P-1", "property": "electric field gradients and quadrupole couplings", "method": {"name": "r²SCAN+rVV10", "program": "dft", "known_error": "In our tests on 74 crystals, 83 quadrupole couplings of various elements lay typically 10% from the measured ones, and within 25% four times in five, though small ones can be far off."}, "notes": ["The gradients are for atoms at rest. Vzz is the tensor's principal value of largest size. A coupling is the size of eQVzz/h, for the isotope's tabulated quadrupole moment Q (Stone, IAEA, INDC(NDS)-0833, 2021). A site's number counts its element's sites in the structure's order.", "Our tests had no ²H, and no ¹⁴N in a molecule. Where water or a CH₃, NH₃ or NH₄ group turns, a measured coupling is an average, and can be far smaller.", "The remaining notes are on the crystal's structure and ground state.", "In a crystal of molecules, the gap in r²SCAN+rVV10 was typically 35 to 45% narrower than by G₀W₀ in our tests."], "caution": "Some of these results are doubtful; see the notes after them.", "structure": {"cell": {"a": 6.479, "b": 9.936, "c": 11.227, "alpha": 108.34, "beta": 100.65, "gamma": 93.14}, "sites": [["C", "2i", -0.0062, 0.0251, 0.2565], ["C", "2i", 0.0375, 0.1049, 0.1805], ["C", "2i", 0.0556, 0.692, 0.3017], ["C", "2i", 0.0798, 0.8499, 0.3705], ["C", "2i", 0.1221, 0.3747, 0.8089], ["C", "2i", 0.1365, 0.9376, 0.2912], ["C", "2i", 0.196, 0.6267, 0.3595], ["C", "2i", 0.2283, 0.0973, 0.1411], ["C", "2i", 0.2401, 0.4771, 0.3311], ["C", "2i", 0.2635, 0.5802, 0.986], ["C", "2i", 0.2836, 0.7026, 0.5948], ["C", "2i", 0.3273, 0.9308, 0.25], ["C", "2i", 0.3209, 0.741, 0.4822], ["C", "2i", 0.3747, 1.0113, 0.1753], ["C", "2i", 0.4497, 0.2549, 0.5147], ["H", "2i", 0.0747, 0.8277, 0.847], ["H", "2i", 0.0628, 0.1178, 0.595], ["H", "2i", 0.1533, 0.9693, 0.7103], ["H", "2i", 0.1289, 0.4071, 0.2472], ["H", "2i", 0.2101, 0.6818, 0.032], ["H", "2i", 0.2305, 0.4413, 0.4127], ["H", "2i", 0.3012, 0.5228, 0.0538], ["H", "2i", 0.4003, 0.5966, 0.9468], ["H", "2i", 0.4005, 0.4677, 0.3138], ["H", "2i", 0.4409, 0.8626, 0.2754], ["H", "2i", 0.5213, 1.0057, 0.1418], ["O", "2i", 0.0884, 0.5017, 0.8834], ["O", "2i", 0.2503, 0.8721, 0.4823], ["O", "2i", 0.2817, 0.3187, 0.8268], ["N", "2i", 0.2545, 0.6639, 0.6776], ["N", "2i", 0.2734, 0.2605, 0.5175], ["Cl", "2i", 0.284, 0.1959, 0.0454]], "relaxed_in": "r²SCAN+rVV10", "starting_structure": "a measured one from the Crystallography Open Database"}, "values": {"sites": {"C1": {"Vzz_1e21_V_per_m2": 3.02, "asymmetry": 0.08}, "C2": {"Vzz_1e21_V_per_m2": 2.53, "asymmetry": 0.23}, "C3": {"Vzz_1e21_V_per_m2": 1.84, "asymmetry": 0.6}, "C4": {"Vzz_1e21_V_per_m2": 4.58, "asymmetry": 0.25}, "C5": {"Vzz_1e21_V_per_m2": 2.94, "asymmetry": 0.99}, "C6": {"Vzz_1e21_V_per_m2": 2.17, "asymmetry": 0.63}, "C7": {"Vzz_1e21_V_per_m2": -2.71, "asymmetry": 0.62}, "C8": {"Vzz_1e21_V_per_m2": -3.58, "asymmetry": 0.58}, "C9": {"Vzz_1e21_V_per_m2": 1.36, "asymmetry": 0.63}, "C10": {"Vzz_1e21_V_per_m2": 5.13, "asymmetry": 0.03}, "C11": {"Vzz_1e21_V_per_m2": -3.2, "asymmetry": 0.06}, "C12": {"Vzz_1e21_V_per_m2": 2.95, "asymmetry": 0.04}, "C13": {"Vzz_1e21_V_per_m2": -2.29, "asymmetry": 0.54}, "C14": {"Vzz_1e21_V_per_m2": 2.53, "asymmetry": 0.24}, "C15": {"Vzz_1e21_V_per_m2": -3.17, "asymmetry": 0.04}, "H1": {"Vzz_1e21_V_per_m2": 2.86, "asymmetry": 0.07, "isotope": "2H", "quadrupole_coupling_size_MHz": 0.198, "highest_NQR_line_MHz": 0.152}, "H2": {"Vzz_1e21_V_per_m2": 2.6, "asymmetry": 0.06, "isotope": "2H", "quadrupole_coupling_size_MHz": 0.18, "highest_NQR_line_MHz": 0.138}, "H3": {"Vzz_1e21_V_per_m2": 2.86, "asymmetry": 0.07, "isotope": "2H", "quadrupole_coupling_size_MHz": 0.198, "highest_NQR_line_MHz": 0.152}, "H4": {"Vzz_1e21_V_per_m2": 2.86, "asymmetry": 0.04, "isotope": "2H", "quadrupole_coupling_size_MHz": 0.197, "highest_NQR_line_MHz": 0.15}, "H5": {"Vzz_1e21_V_per_m2": 2.78, "asymmetry": 0.09, "isotope": "2H", "quadrupole_coupling_size_MHz": 0.192, "highest_NQR_line_MHz": 0.148}, "H6": {"Vzz_1e21_V_per_m2": 2.72, "asymmetry": 0.04, "isotope": "2H", "quadrupole_coupling_size_MHz": 0.188, "highest_NQR_line_MHz": 0.143}, "H7": {"Vzz_1e21_V_per_m2": 2.78, "asymmetry": 0.08, "isotope": "2H", "quadrupole_coupling_size_MHz": 0.192, "highest_NQR_line_MHz": 0.148}, "H8": {"Vzz_1e21_V_per_m2": 2.79, "asymmetry": 0.09, "isotope": "2H", "quadrupole_coupling_size_MHz": 0.192, "highest_NQR_line_MHz": 0.148}, "H9": {"Vzz_1e21_V_per_m2": 2.7, "asymmetry": 0.04, "isotope": "2H", "quadrupole_coupling_size_MHz": 0.187, "highest_NQR_line_MHz": 0.142}, "H10": {"Vzz_1e21_V_per_m2": 2.81, "asymmetry": 0.07, "isotope": "2H", "quadrupole_coupling_size_MHz": 0.194, "highest_NQR_line_MHz": 0.149}, "H11": {"Vzz_1e21_V_per_m2": 2.87, "asymmetry": 0.07, "isotope": "2H", "quadrupole_coupling_size_MHz": 0.198, "highest_NQR_line_MHz": 0.152}, "O1": {"Vzz_1e21_V_per_m2": 15.5, "asymmetry": 0.35, "isotope": "17O", "quadrupole_coupling_size_MHz": 9.62, "highest_NQR_line_MHz": 2.82}, "O2": {"Vzz_1e21_V_per_m2": 19.7, "asymmetry": 0.97, "isotope": "17O", "quadrupole_coupling_size_MHz": 12.2, "highest_NQR_line_MHz": 3.24}, "O3": {"Vzz_1e21_V_per_m2": -14.9, "asymmetry": 0.01, "isotope": "17O", "quadrupole_coupling_size_MHz": 9.24, "highest_NQR_line_MHz": 2.77}, "N1": {"Vzz_1e21_V_per_m2": -8.74, "asymmetry": 0.12, "isotope": "14N", "quadrupole_coupling_size_MHz": 4.32, "highest_NQR_line_MHz": 3.37}, "N2": {"Vzz_1e21_V_per_m2": -8.73, "asymmetry": 0.12, "isotope": "14N", "quadrupole_coupling_size_MHz": 4.32, "highest_NQR_line_MHz": 3.37}, "Cl": {"Vzz_1e21_V_per_m2": 34.9, "asymmetry": 0.1, "Vzz_axis": "towards a neighbouring C", "isotope": "35Cl", "quadrupole_coupling_size_MHz": 68.9, "highest_NQR_line_MHz": 34.5}}}, "ground_state": {"method": "r²SCAN+rVV10", "program": "dft", "energy_above_hull_meV_per_atom": 369, "magnetic_order": "none"}, "notes_on_the_results": {"notes": ["By Löwdin's projections, Cl's p orbital along the axis of Vzz holds 1.27 electrons, and the two across it 1.93 each on average. These counts move charge from anions to cations, so they compare only between sites with like neighbours, and to about 0.03 electron. In our tests such counts followed large changes of a gradient, but not always those of about 10%.", "Where the asymmetry is near 1, Vzz's sign and axis say little.", "The remaining notes are on the crystal's structure and ground state.", "Its volume ends 6% smaller than in the measured structure from which it began. The calculation leaves out thermal and zero-point expansion."]}, "run_times": {"this_property": ["r²SCAN+rVV10 single point with electric field gradients (64 atoms, 60 k-points): 52 s on 16 vCPUs (Intel Xeon).", "r²SCAN+rVV10 single point (64 atoms, 60 k-points): 72 s on 16 vCPUs (Intel Xeon).", "Together these used 33 vCPU-minutes."]}}